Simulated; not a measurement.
{"film": "amorphous InGaZnO₄", "defect": "an oxygen vacancy", "method": "Plane-wave PAW DFT in VASP 6.6.1, with the potentials In_d, Ga_d_GW, Zn, O and H, at 450 eV, in a periodic amorphous cell of about 72 metal atoms, made self-consistent at the one k-point (¼, ¼, ¼). Each run begins with a rough one in PBEsol, which in a charged cell gives a BRMIX warning, as it starts from neutral atoms. Every run is a single point at a structure that r²SCAN relaxed in our DFT code, in a cell that a learned potential had quenched. A defect's structure is a minimum from a search about one site. It needn't be the lowest there, nor its charge the stable one. The cell has one defect for about 100 O, and a uniform background cancels any charge. Its O are matched to the perfect film's by the least movement, which also names any vacant site, and a distance from the defect is from the nearest of that site and its H. r²SCAN and LAK are meta-GGAs, and HSE06 is a screened hybrid. A hyperfine coupling, as ESR or ENDOR sees it, is between the cell's one unpaired electron and a nucleus, with the atoms at rest, scalar relativity and no spin–orbit coupling. It has an isotropic (Fermi contact) part and a dipolar one, and its principal values include both. The core's polarisation is included for O, and left out for the metals. The nuclear g-factors are 5.586 for ¹H, −0.758 for ¹⁷O, 1.231 for ¹¹⁵In, 1.344 for ⁶⁹Ga and 0.350 for ⁶⁷Zn, from PySCF's table. An atom's spin is that within its own sphere, so the atoms' spins add up to less than one, and H's small sphere holds only about 37% of a neutral H atom's. The spread is the share of the atoms over which the spin lies, by the participation ratio of their spins' sizes. The pattern's standard deviation is that in field of all the ESR lines together, resolved splittings included, from the couplings of all the cell's In, Ga and H, taken as those isotopes, over all directions, at a g of 2 and in a much greater field. It isn't one line's width, and where one nucleus gives most of it, ESR may see separate lines. In, Ga and Zn count as bonded to O within 2.65, 2.35 and 2.5 Å, and to H within 2.45, 2.2 and 2.25, and H to O within 1.3.", "film's_making": "The film is modelled by 8 cubic, periodic and stoichiometric cells of 168 atoms, with no surface and no hydrogen of their own. A learned potential cooled each from a melt, at 10 K/ps from 1,900 to 700 K, at no pressure. r²SCAN relaxed the cells to zero pressure, though a cube keeps a shear stress of about 1 GPa, and aged them: it put a vacancy (neutral, and +2) or a proton at each O, or a hydride beside each metal atom, relaxed, undid that and relaxed again, and kept any form that was over 0.04 eV lower with no O–O or metal–metal bond. A wider search can still find lower ones. A sputtered or ALD film isn't made so, and its structure may differ.", "known_errors": "Such a form is almost never the stable one, and many sites have none. Of about 2,100, 99% lay over the mean of the two neighbouring charges in HSE06, and a neutral H atom by 1.7 to 3.2 eV. In eight small radicals in r²SCAN, each element's largest principal values were on average within 3% of those of PySCF with all electrons. In another, whose spin lies in a p orbital of O, r²SCAN's isotropic part there was 50% too large, and HSE06's 4%. At a Zn with spin in its d shell, the core's term that is left out can exceed the isotropic coupling. In six defects' cells in r²SCAN, four k-points moved the largest isotropic coupling by at most 3%, though in three the gap closed, so a larger cell, which wasn't tried, might not hold the electron so. LAK's and HSE06's values are at r²SCAN's structure, and would differ at their own. No second code has repeated a film.", "lab_check": "Against the largest principal values at ten nuclei, of interstitial Zn in ZnSe, H in CaF₂, muonium in MgO and the radicals ZnH, GaO and InO, HSE06's median miss was 5%, with eight within 30%, which passes our bars of 15% and three quarters. r²SCAN's was 5%, and LAK's 6%. But the only Ga and In among them, in GaO and InO, were 46 and 68% too small in HSE06, 30 and 44% in r²SCAN, and 10 and 12% in LAK. We found no measured coupling of a vacancy, or in a film.", "series": "Hyperfine couplings: oxygen vacancies in amorphous InGaZnO₄", "cell": {"name": "cell 6, site 132", "atoms_with_no_defect": "In24 Ga24 Zn24 O96", "side_Å": 12.75, "film's_density_g/cm³": 5.84}, "charge": "+1", "metals_about_the_vacant_site_in_the_perfect_film": "GaZn3", "atoms_within_4_Å_of_the_defect_or_described_below,_by_their_numbers_in_this_cell,_xyz_in_Å": "the vacant site: 0.00 0.00 0.00; Zn 63: -0.04 0.60 -1.68; Zn 71: -1.63 -0.88 -0.17; Zn 55: 1.66 -1.78 0.92; O 132: -0.09 -0.92 -2.82; O 112: -1.19 1.07 2.53; Ga 45: -1.25 2.45 1.27; O 98: 0.69 -1.51 2.54; O 86: 1.70 1.36 2.14; O 75: -2.63 1.67 0.28; O 81: 1.23 2.07 -2.11; O 134: -1.46 -2.68 -1.06; O 117: -1.54 1.77 -2.24; O 93: 1.47 -2.80 -0.78; O 150: 0.02 3.27 0.28; In 19: -1.39 -1.12 2.84; O 72: -2.74 -1.58 1.32; O 137: 3.31 -0.63 0.72; O 125: -3.26 -0.51 -1.30; Ga 34: 3.17 1.23 1.08; Ga 41: -3.15 1.34 -1.43; Zn 70: 2.90 0.93 -2.21; In 20: 1.65 -2.00 -2.90; Zn 54: 1.78 -0.11 3.51; O 76: 3.39 1.96 -0.62; In 13: -4.80 -1.06 0.24", "electrons": "one more than O²⁻, OH⁻, H⁻ and H₂ need", "spin's_spread": {"r²SCAN": 0.048, "LAK": 0.047, "HSE06": 0.042}, "atom_with_the_most_spin_in_its_sphere": {"r²SCAN": "Zn 71", "LAK": "Zn 71", "HSE06": "Zn 71"}, "nuclei,_which_are_any_H_and_the_atoms_with_the_most_spin_or_contact_density": [{"nucleus": "⁶⁷Zn of atom 71", "neighbours": "O at 1.99, 2.01 and 2.01 Å; nearest metal Zn at 2.65 Å", "from_the_defect_Å": 1.86, "in_the_perfect_film": "O at 1.94, 1.99, 1.99 and 1.99 Å; nearest metal Zn at 2.93 Å", "moved_from_there_Å": 0.12, "spin_in_s,_p_and_d": {"r²SCAN": "0.079 0.061 -0.004", "LAK": "0.085 0.066 -0.007", "HSE06": "0.085 0.062 -0.003"}, "isotropic_coupling_MHz": {"r²SCAN": 361, "LAK": 373, "HSE06": 375}, "principal_values_MHz": {"r²SCAN": [351, 352, 380], "LAK": [362, 363, 394], "HSE06": [364, 365, 395]}}, {"nucleus": "⁶⁷Zn of atom 63", "neighbours": "O at 1.90, 1.99 and 1.99 Å; nearest metal Zn at 2.65 Å", "from_the_defect_Å": 1.78, "in_the_perfect_film": "O at 1.89, 1.95, 1.99 and 1.99 Å; nearest metal Zn at 2.93 Å", "moved_from_there_Å": 0.24, "spin_in_s,_p_and_d": {"r²SCAN": "0.049 0.048 0.010", "LAK": "0.051 0.051 0.008", "HSE06": "0.052 0.050 0.009"}, "isotropic_coupling_MHz": {"r²SCAN": 222, "LAK": 221, "HSE06": 229}, "principal_values_MHz": {"r²SCAN": [211, 215, 239], "LAK": [209, 213, 240], "HSE06": [218, 222, 248]}}, {"nucleus": "¹⁷O of atom 132", "neighbours_(and_how_many_O_each_metal_has)": "Zn at 1.90 Å (3 O), In at 2.05 Å (5 O), In at 2.23 Å (6 O)", "from_the_defect_Å": 2.97, "in_the_perfect_film": "Zn at 1.89 Å (4 O), In at 2.05 Å (5 O), In at 2.19 Å (6 O)", "moved_from_there_Å": 0.14, "spin_in_s,_p_and_d": {"r²SCAN": "0.006 0.083 0.000", "LAK": "0.006 0.083 0.000", "HSE06": "0.006 0.077 0.000"}, "isotropic_coupling_MHz": {"r²SCAN": -47.7, "LAK": -50.3, "HSE06": -47.3}, "principal_values_MHz": {"r²SCAN": [-31.5, -32.0, -79.7], "LAK": [-35.1, -35.8, -80.2], "HSE06": [-31.7, -32.2, -78.1]}}, {"nucleus": "¹⁷O of atom 134", "neighbours_(and_how_many_O_each_metal_has)": "Ga at 1.98 Å (5 O), Zn at 2.01 Å (3 O), In at 2.23 Å (6 O), In at 2.23 Å (6 O)", "from_the_defect_Å": 3.23, "in_the_perfect_film": "Ga at 1.98 Å (5 O), Zn at 1.99 Å (4 O), In at 2.23 Å (6 O), In at 2.23 Å (6 O)", "moved_from_there_Å": 0.06, "spin_in_s,_p_and_d": {"r²SCAN": "0.002 0.033 0.000", "LAK": "0.002 0.035 0.000", "HSE06": "0.003 0.031 0.000"}, "isotropic_coupling_MHz": {"r²SCAN": -19.9, "LAK": -21.0, "HSE06": -20.4}, "principal_values_MHz": {"r²SCAN": [-12.9, -13.2, -33.5], "LAK": [-14.1, -14.3, -34.6], "HSE06": [-13.6, -14.0, -33.4]}}, {"nucleus": "¹¹⁵In of atom 13", "neighbours": "O at 2.12, 2.16, 2.17, 2.25, 2.38 and 2.39 Å; nearest metal Zn at 3.20 Å", "from_the_defect_Å": 4.92, "in_the_perfect_film": "O at 2.14, 2.17, 2.18, 2.25, 2.36 and 2.38 Å; nearest metal Zn at 3.18 Å", "moved_from_there_Å": 0.03, "spin_in_s,_p_and_d": {"r²SCAN": "0.002 0.000 0.000", "LAK": "0.002 0.000 0.000", "HSE06": "0.002 0.000 0.000"}, "isotropic_coupling_MHz": {"r²SCAN": 63.4, "LAK": 45.3, "HSE06": 53.4}, "principal_values_MHz": {"r²SCAN": [62.9, 63.1, 64.2], "LAK": [44.8, 45.0, 46.0], "HSE06": [52.9, 53.0, 54.4]}}, {"nucleus": "¹¹⁵In of atom 20", "neighbours": "O at 2.05, 2.07, 2.10, 2.28 and 2.48 Å; nearest metal Zn at 3.26 Å", "from_the_defect_Å": 3.89, "in_the_perfect_film": "O at 2.05, 2.08, 2.10, 2.27 and 2.42 Å; nearest metal Zn at 3.21 Å", "moved_from_there_Å": 0.03, "spin_in_s,_p_and_d": {"r²SCAN": "0.002 -0.001 0.000", "LAK": "0.001 -0.001 0.000", "HSE06": "0.002 -0.001 0.000"}, "isotropic_coupling_MHz": {"r²SCAN": 54.6, "LAK": 27.4, "HSE06": 46.5}, "principal_values_MHz": {"r²SCAN": [53.2, 54.2, 56.2], "LAK": [25.8, 27.2, 29.2], "HSE06": [45.1, 46.1, 48.2]}}], "ESR_pattern's_standard_deviation_mT": {"whole": {"r²SCAN": 11.5, "LAK": 7.4, "HSE06": 9.2}, "without_the_nucleus_that_adds_most": {"r²SCAN": 9.4, "LAK": 5.8, "HSE06": 7.4}}, "run_times": ["r²SCAN single point with spin, and hyperfine couplings, in VASP (167 atoms): 2,726 s on 16 vCPUs (AMD EPYC).", "LAK single point with spin, and hyperfine couplings, in VASP (167 atoms): 3,074 s on 16 vCPUs (AMD EPYC).", "HSE06 single point with spin, and hyperfine couplings, in VASP (167 atoms): 4,156 s on 32 vCPUs (Intel Xeon)."]}